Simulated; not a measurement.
{"formula": "Rb2HfBr2F4", "space_group": "I4/mmm", "property": "spin–orbit splittings at the band edges", "method": {"name": "r²SCAN with spin–orbit coupling", "program": "dft", "known_error": "In our tests on 11 semiconductors with no atom heavier than tellurium, r²SCAN's split-off energies were typically 5% under the measured ones (in Carrier and Wei, arXiv:cond-mat/0403409), while its gaps are usually too narrow, and its spin splittings have had only one test against measurement (Sakano et al., arXiv:1205.3005)."}, "notes": ["The bands, and so the gap, were made self-consistent with spin–orbit coupling, with no atom moved.", "The crystal has an inversion, which with time reversal keeps every level twofold, so no band's spins are split.", "Coordinates of k are in the reciprocal axes of the conventional cell.", "The remaining notes are on the crystal's structure and ground state.", "The gap of a halide in r²SCAN+rVV10 is typically 25 to 35% too narrow, by our tests.", "With spin–orbit coupling a gap in r²SCAN+rVV10 is usually too narrow, so it needn't be nearer the real one than the gap without."], "values": {"r²SCAN_gap_without_the_coupling_eV": 5.89, "r²SCAN_gap_with_the_coupling_eV": 5.67, "valence_top_at": "zone-boundary point k = (0, 0, 1)", "conduction_bottom_at": "zone-boundary point k = (0.5, 0.5, 0.5)", "valence_spin_splitting_meV": 0, "valence_spin_splitting_coefficient_α_eV_Å": 0, "conduction_spin_splitting_meV": 0, "conduction_spin_splitting_coefficient_α_eV_Å": 0}, "structure": {"cell": {"a": 7.139, "c": 9.15}, "sites": [["Rb", "4d", 0, 0.5, 0.25], ["Hf", "2a", 0, 0, 0], ["Br", "4e", 0, 0, 0.2904], ["F", "8i", 0.2776, 0, 0]], "relaxed_in": "r²SCAN+rVV10", "starting_structure": "a calculated one, made by putting other elements into a structure from the Materials Project or the Crystallography Open Database and relaxing it with the learned potential PET-OMat"}, "ground_state": {"method": "r²SCAN+rVV10", "program": "dft", "energy_above_hull_meV_per_atom": 61, "magnetic_order": "none"}, "notes_on_the_results": {"notes": ["Without the coupling, neither edge is a threefold level that lies clear of the other bands, so no split-off energy is given."]}, "run_times": {"this_property": ["r²SCAN single point, 2 runs (9 atoms): 7 s (75 k-points) and 11 s (192 k-points) on 4 vCPUs (Intel Xeon).", "r²SCAN single point with band energies, 2 runs (9 atoms, 75 k-points): 10 s (bands at 35 k-points) and 11 s (bands at 33 k-points) on 4 vCPUs.", "r²SCAN+SOC single point with band energies (9 atoms, 75 k-points, with a search for the band edges over many further k-points): 18 s on 16 vCPUs (Intel Xeon).", "Together these used 7.4 vCPU-minutes."]}}